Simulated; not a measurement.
{"formula": "Ba2Zn2Si", "space_group": "C2/m", "property": "electric field gradients and quadrupole couplings", "method": {"name": "r²SCAN", "program": "dft", "known_error": "In our tests on 74 crystals, none a known magnet or with a U, 83 quadrupole couplings lay typically 10% from the measured ones, but small ones can be far off, and in four salts with nearly degenerate d orbitals Fe's Mössbauer splittings were mostly 1.6 to 3 times too large."}, "notes": ["The gradients are for atoms at rest. Vzz is the tensor's principal value of largest size. A coupling is the size of eQVzz/h, for the isotope's tabulated quadrupole moment Q (Stone, IAEA, INDC(NDS)-0833, 2021). A site's number counts its element's sites in the structure's order.", "The gradients are those of the magnetic state, whose order, uneven filling of the orbitals or slight distortion can give a site a gradient or an asymmetry that the structure's symmetry forbids. Where it makes a site's atoms differ, the largest is given. An NQR line leaves out the hyperfine field of that order, which would split it."], "caution": "Some of these results are doubtful; see the notes after them.", "values": {"sites": {"Ba1": {"Vzz_1e21_V_per_m2": -7.02, "asymmetry": 0.91, "isotope": "137Ba", "quadrupole_coupling_size_MHz": 40.0, "highest_NQR_line_MHz": 22.6}, "Ba2": {"Vzz_1e21_V_per_m2": -9.21, "asymmetry": 0.54, "isotope": "137Ba", "quadrupole_coupling_size_MHz": 52.6, "highest_NQR_line_MHz": 27.5}, "Zn1": {"Vzz_1e21_V_per_m2": 10.5, "asymmetry": 0.31, "Vzz_axis": "at 89° to its shortest bond (to Si)", "isotope": "67Zn", "quadrupole_coupling_size_MHz": 31.1, "highest_NQR_line_MHz": 9.15}, "Zn2": {"Vzz_1e21_V_per_m2": -9.25, "asymmetry": 0.31, "Vzz_axis": "towards a neighbouring Si", "isotope": "67Zn", "quadrupole_coupling_size_MHz": 27.3, "highest_NQR_line_MHz": 8.04}, "Si": {"Vzz_1e21_V_per_m2": 0.66, "asymmetry": 0.93}}}, "structure": {"cell": {"a": 12.474, "b": 4.35, "c": 12.108, "beta": 111.84}, "sites": [["Ba", "4i", 0.0965, 0, 0.3975], ["Ba", "4i", 0.3049, 0, 0.8701], ["Zn", "4i", 0.0356, 0, 0.907], ["Zn", "4i", 0.3728, 0, 0.3555], ["Si", "4i", 0.4323, 0, 0.1781]], "relaxed_in": "r²SCAN", "starting_structure": "a calculated one from the Alexandria database"}, "ground_state": {"method": "r²SCAN", "program": "dft", "energy_above_hull_meV_per_atom": 49, "magnetic_order": "ferromagnetic", "kind_of_order_is_decided_in_this_method": false}, "notes_on_the_results": {"notes": ["At Ba1, Ba2 and Si, a coarser mesh of k-points may change the gradient by up to a quarter, or by 0.04 × 10²¹ V/m² where it is small.", "Where the asymmetry is near 1, Vzz's sign and axis say little.", "The remaining notes are on the crystal's structure and ground state.", "The magnetic order is undecided, since a rougher run with opposed spins, which are slight within the atomic spheres, ended near or below parallel spins and wasn't followed up. DFT often gives a metal weak moments that the real one lacks, so this one's may not be real."]}, "run_times": {"this_property": ["r²SCAN single point with electric field gradients, 2 runs (10 atoms, spin-polarised): 89 s (675 k-points) and 3.2 min (1,458 k-points) on 16 vCPUs (AMD EPYC)."]}}